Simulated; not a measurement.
{"formula": "Y8MgNi2Al", "space_group": "Imm2", "property": "electric field gradients and quadrupole couplings", "method": {"name": "r²SCAN", "program": "our DFT code", "known_error": "In our tests on 74 crystals, 83 quadrupole couplings of various elements lay typically 10% from the measured ones, and within 25% four times in five, though small ones can be far off."}, "notes": ["The gradients are for atoms at rest. Vzz is the tensor's principal value of largest size. A coupling is the size of eQVzz/h, for the isotope's tabulated quadrupole moment Q (Stone, IAEA, INDC(NDS)-0833, 2021). A site's number counts its element's sites in the structure's order."], "caution": "Some of these results are doubtful; see the notes after them.", "values": {"sites": {"Y1": {"Vzz_1e21_V_per_m2": 2.17, "asymmetry": 0.42}, "Y2": {"Vzz_1e21_V_per_m2": 1.84, "asymmetry": 0.25}, "Y3": {"Vzz_1e21_V_per_m2": -3.56, "asymmetry": 0.11}, "Y4": {"Vzz_1e21_V_per_m2": -4.51, "asymmetry": 0.21}, "Y5": {"Vzz_1e21_V_per_m2": 0.58, "asymmetry": 0.88}, "Y6": {"Vzz_1e21_V_per_m2": -1.34, "asymmetry": 0.25}, "Y7": {"Vzz_1e21_V_per_m2": 2.24, "asymmetry": 0.1}, "Y8": {"Vzz_1e21_V_per_m2": -4.26, "asymmetry": 0.21}, "Mg": {"Vzz_1e21_V_per_m2": -0.18, "asymmetry": 0.18, "isotope": "25Mg", "quadrupole_coupling_size_MHz": 0.883, "highest_NQR_line_MHz": 0.263}, "Ni1": {"Vzz_1e21_V_per_m2": 7.1, "asymmetry": 0.17, "isotope": "61Ni", "quadrupole_coupling_size_MHz": 27.8, "highest_NQR_line_MHz": 14.0}, "Ni2": {"Vzz_1e21_V_per_m2": 7.07, "asymmetry": 0.2, "isotope": "61Ni", "quadrupole_coupling_size_MHz": 27.7, "highest_NQR_line_MHz": 13.9}, "Al": {"Vzz_1e21_V_per_m2": 0.85, "asymmetry": 0.04, "Vzz_axis": "towards a neighbouring Al", "isotope": "27Al", "quadrupole_coupling_size_MHz": 3.01, "highest_NQR_line_MHz": 0.904}}}, "structure": {"cell": {"a": 9.544, "b": 9.646, "c": 13.546}, "sites": [["Y", "2a", 0, 0, 0], ["Y", "2a", 0, 0, 0.3739], ["Y", "2b", 0, 0.5, 0.1229], ["Y", "2b", 0, 0.5, 0.7449], ["Y", "4c", 0.1944, 0, 0.7852], ["Y", "4d", 0, 0.1993, 0.5893], ["Y", "8e", 0.1878, 0.1843, 0.1851], ["Y", "8e", 0.1887, 0.3104, 0.937], ["Mg", "4d", 0, 0.3463, 0.3637], ["Ni", "4c", 0.2142, 0, 0.5788], ["Ni", "4d", 0, 0.2155, 0.795], ["Al", "4c", 0.3424, 0, 0.0201]], "relaxed_in": "r²SCAN", "starting_structure": "a guess, made by putting other elements into another crystal's structure, and relaxing or resizing it with learned potentials"}, "ground_state": {"method": "r²SCAN", "program": "our DFT code", "energy_above_hull_meV_per_atom": 0, "magnetic_order": "none"}, "notes_on_the_results": {"notes": ["Among the atoms of Al, Vzz lies along 2 different directions.", "By Löwdin's projections, Al's p orbital along the axis of Vzz holds 0.86 electrons, and the two across it 1.00 each on average. These counts move charge from anions to cations, so they compare only between sites with like neighbours, and to about 0.03 electron. In our tests an imbalance of under 0.2 electron followed the gradient poorly.", "The gradient at Ni1 and Ni2 is less sure than the known error says. In our repeats of gradients over 0.3 × 10²¹ V/m² that passed our other checks, our DFT code's and VASP's sizes differed by over a quarter at 17 of 48 sites of Ni and 12 of 44 of Ir, against 4% of all others.", "At Y1, Y2, Y3, Y4, Y5, Y6, Y7, Y8, Mg, Ni1 and Ni2, a coarser mesh of k-points may change the gradient by up to a quarter, or by 0.04 × 10²¹ V/m² where it is small.", "Where the asymmetry is near 1, Vzz's sign and axis say little."]}, "run_times": {"this_property": ["Our DFT code, r²SCAN single point with electric field gradients, 2 runs (24 atoms): 36 s (144 k-points) and 71 s (300 k-points) on 16 vCPUs (AMD EPYC).", "Our DFT code, r²SCAN single point (24 atoms, 144 k-points): 57 s on 16 vCPUs (AMD EPYC).", "Together these used 44 vCPU-minutes."]}}